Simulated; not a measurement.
{"formula": "Tl3La2YS6", "space_group": "C2/m", "property": "relaxed structure and formation energy", "method": {"name": "r²SCAN+rVV10", "program": "our DFT code"}, "notes": ["A learned potential took the relaxation's first steps, and DFT finished it. No distortion of lower symmetry was looked for, except any that an order of spins or orbitals brings, so the crystal may be unstable against one.", "The values with spin–orbit coupling rest on a further run, with no atom moved. All the others leave it out. In our tests on six compounds, our DFT code and VASP differed by 0.01 eV per atom on average in the coupling's effect on the formation energy.", "The hull is built from a list of measured and predicted phases of these elements, in the same method. Most of those were relaxed by a learned potential and then loosely by DFT, which in a few left the potential's cell as it was.", "In our tests the cohesive energies of 22 transition metals missed by 0.4 eV per atom on average, and a compound carries its elements' errors in proportion.", "Without spin–orbit coupling, which lowers free atoms of Tl, Pb, Bi and Po, the cohesive energy is too high.", "A label such as Tl1 counts that element's sites, in the structure's order.", "Our list of phases has no other structure of this formula, so none was compared.", "The gap in r²SCAN+rVV10 is typically 20 to 30% too narrow, by our tests."], "values": {"formation_energy_eV_per_atom": -1.731, "energy_above_hull_meV_per_atom": 14, "cohesive_energy_eV_per_atom": 4.92, "band_gap_eV": 2.01, "gap_is_direct": false, "least_direct_gap_eV": 2.28, "density_g_per_cm3": 5.83, "volume_Å3_per_atom": 27.8, "magnetic_order": "none", "formation_energy_with_spin_orbit_eV_per_atom": -1.692, "band_gap_with_spin_orbit_eV": 1.96, "least_direct_gap_with_spin_orbit_eV": 2.14, "dimensions_of_bonding": 3, "is_polar": false, "nearest_neighbours_Å": {"Y–S": 2.76, "La–S": 2.88, "Tl–S": 3.2}, "neighbours": {"Tl1": "6 S (4 at 3.22 and 2 at 3.30 Å) [TlS₆ octahedron, angles 77 to 103°]", "Tl2": "6 S (2 at 3.20, 2 at 3.22 and 2 at 3.32 Å) [TlS₆ octahedron, angles 77 to 101°]", "La": "6 S (4 at 2.88 and 2 at 2.90 Å) [LaS₆ octahedron, angles 83 to 95°]", "Y": "6 S (4 at 2.76 and 2 at 2.78 Å) [YS₆ octahedron]", "S1": "1 Y at 2.78 Å, 2 La at 2.90 Å and 3 Tl (2 at 3.20 and 1 at 3.30 Å)", "S2": "1 Y at 2.76 Å, 2 La at 2.88 Å and 3 Tl (2 at 3.22 and 1 at 3.32 Å)"}, "lowest_mixture_of_other_formulas": [{"formula": "TlLa5S8", "space_group": "I-4", "share_of_atoms": 0.467, "formation_energy_eV_per_atom": -2.313, "structure_is_from": "the Materials Project"}, {"formula": "Tl3YS3", "space_group": "P2_1/m", "share_of_atoms": 0.467, "formation_energy_eV_per_atom": -1.178, "structure_is_from": "Alexandria"}, {"formula": "TlYS2", "space_group": "R-3m", "share_of_atoms": 0.067, "formation_energy_eV_per_atom": -1.736, "structure_is_from": "the Materials Project"}], "energy_above_that_mixture_meV_per_atom": 14}, "structure": {"cell": {"a": 7.223, "b": 12.498, "c": 7.772, "beta": 107.99}, "sites": [["Tl", "2a", 0, 0, 0], ["Tl", "4g", 0, 0.3325, 0], ["La", "4h", 0, 0.1666, 0.5], ["Y", "2d", 0, 0.5, 0.5], ["S", "4i", 0.2492, 0, 0.7083], ["S", "8j", 0.2283, 0.34, 0.7043]], "relaxed_in": "r²SCAN+rVV10", "before_relaxation": {"source": "a calculated one from the Alexandria database", "space_group": "C2/m", "cell": {"a": 7.282, "b": 12.602, "c": 7.848, "beta": 107.99}, "sites": [["Tl", "2a", 0, 0, 0], ["Tl", "4g", 0, 0.3335, 0], ["La", "4h", 0, 0.1667, 0.5], ["Y", "2d", 0, 0.5, 0.5], ["S", "4i", 0.2467, 0, 0.7044], ["S", "8j", 0.2279, 0.3394, 0.7013]]}}, "notes_on_the_results": {"notes": ["Through its 6 S, each Tl shares edges with 6 Tl, 4 La and 2 Y, and corners with 4 La and 2 Y. Through its 6 S, La shares edges with 6 Tl, 3 La and 3 Y, and corners with 6 Tl. Through its 6 S, Y shares edges with 6 Tl and 6 La, and corners with 6 Tl.", "The formation energy is relative to hcp Tl, double hcp La, hcp Y (ferromagnetic in r²SCAN+rVV10, unlike the real metal; the moments lower that metal by about 40 meV per Y atom) and orthorhombic S₈.", "No moments survive from a start with parallel spins.", "The band gap is indirect, from the zone-boundary point k = (0, 0, 0.5) to a point near k = (0.64, 0, −0.57). The least direct gap lies at the zone-boundary point k = (0, 0, 0.5). Here k is in the reciprocal axes of the conventional cell."], "on_the_method": {"known_error": "On compounds with a large volume per atom in our tests, it missed measured formation enthalpies by 0.06 eV per atom and volumes by 1.7% on average. Its competing phases and elements may have used any of our builds. Put on one zero, their energies agreed within 0.13 meV per atom in nine of ten, but about one magnetic run in fifty ended in another state."}}, "run_times": {"relaxation_and_ground_state": ["The learned potential PET-MAD, first guess at the structure, which DFT may not use (12 atoms): 9 s on 4 vCPUs (AMD EPYC).", "Our DFT code, r²SCAN+rVV10 single point, 2 runs (12 atoms): 12 s (3×3×3 k-mesh) and 36 s (30 k-points, spin-polarised) on 4 vCPUs (Intel Xeon).", "Our DFT code, r²SCAN+rVV10 relaxation, 2 runs (12 atoms): 15 s (30 k-points, 6 steps) and 15 s (5×5×5 k-mesh, 3 steps) on 16 vCPUs (Intel Xeon).", "Our DFT code, r²SCAN+rVV10 single point with band energies (12 atoms, 30 k-points, bands at 77 k-points): 18 s on 16 vCPUs (Intel Xeon).", "Our DFT code, r²SCAN+rVV10 single point with band energies, 2 runs (12 atoms, 30 k-points): 19 s (bands at 10 k-points) and 24 s (bands at 26 k-points) on 4 vCPUs (Intel Xeon).", "Our DFT code, r²SCAN+rVV10+SOC single point with band energies (12 atoms, 3×3×3 k-mesh, bands at 11 k-points): 21 s on 16 vCPUs (Intel Xeon).", "Together these used 25 vCPU-minutes."]}}